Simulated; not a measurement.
{"formula": "Fe4Pd5Pt", "space_group": "P4/mmm", "property": "magnetocrystalline anisotropy and orbital moments", "method": {"name": "r²SCAN with spin–orbit coupling, in the projected form, by second variation, summed by tetrahedra", "program": "dft", "known_error": "On 20 ferromagnetic metals in our tests, given their measured structures and orders, it had the measured easy direction for 16 and the anisotropy constant within a factor of two for 10, but another order can reverse its sign. r²SCAN has no unique form for spins that can tilt. On 60 random magnets with small cells, in the DFT code but with smearing, older PAW data and coarser k-meshes, the spin–orbit part in its multicollinear form, which we trust less, differed from the projected form's by a median of 21%, and had the other sign for 6. In the projected form, second variation came within 10% of self-consistent runs for 56 of the 58 of those that had both."}, "notes": ["The anisotropy is for 0 K, and includes the dipolar energy. We haven't tested the orbital moments against measurements.", "An element's sites are numbered as they come in the structure.", "The remaining notes are on the crystal's structure and ground state.", "r²SCAN puts the magnetic metals Cr, Fe and Co too low in energy beside many of their compounds, so one that has been made can seem unstable, most of all where that element is among its competing phases.", "r²SCAN can give a metal moments that are too large, or that the real one lacks, and can choose the wrong order."], "caution": "Some of these results are doubtful; see the notes after them.", "values": {"anisotropy_constant_MJ_per_m3": -0.51, "anisotropy_energy_meV_per_magnetic_atom": -0.11, "easy_plane_at_right_angles_to": "c", "direction_is_clear_of_the_k_point_error": true, "field_that_turns_it_out_of_the_plane_T": 1.1, "spin_magnetisation_T": 1.21, "orbital_moments_μB": {"spins along c": {"Fe1": 0.066, "Fe2": 0.064, "Pd1": 0.032, "Pd2": 0.033, "Pd3": 0.027, "Pt": 0.025}, "spins along a": {"Fe1": 0.058, "Fe2": 0.056, "Pd1": 0.035, "Pd2": 0.034, "Pd3": 0.025, "Pt": 0.044}}}, "structure": {"cell": {"a": 2.716, "c": 18.972}, "sites": [["Fe", "2g", 0, 0, 0.0983], ["Fe", "2g", 0, 0, 0.2948], ["Pd", "1c", 0.5, 0.5, 0], ["Pd", "2h", 0.5, 0.5, 0.1964], ["Pd", "2h", 0.5, 0.5, 0.3904], ["Pt", "1b", 0, 0, 0.5]], "relaxed_in": "r²SCAN", "starting_structure": "a calculated one from the Alexandria database"}, "ground_state": {"method": "r²SCAN", "program": "dft", "energy_above_hull_meV_per_atom": 71, "magnetic_order": "ferromagnetic", "kind_of_order_is_decided_in_this_method": false}, "notes_on_the_results": {"notes": ["Spin–orbit coupling is added to the collinear state by second variation. In r²SCAN the spin moments within atomic spheres are Fe1 3.27, Fe2 3.30, Pd1 0.38, Pd2 0.38, Pd3 0.34, Pt 0.13 μB. The magnetic atoms are taken to be those of Fe1 and Fe2.", "The spins lie in the plane at right angles to c. Along c they cost 0.111 meV per magnetic atom more, so K = −0.51 MJ/m³, to within about 0.09 from the k-points and how they are summed.", "In meV per magnetic atom, the energy along a less that along c is made of −0.050 from spin–orbit coupling in second variation with smearing, +0.010 from removing the smearing and −0.071 from the dipolar fields between the atoms (without a sample's shape). Half the change in each element's spin–orbit energy is Fe +0.085, Pd −0.048, Pt −0.140. That splits what two elements cause together equally between them, and would add up to the first part if second order were exact. Here the shares add up to −0.102, which is far from it, so they are at best a rough guide to which element causes the anisotropy.", "Orbital moments are means over a site's atoms, projected on orthogonalised (Löwdin) atomic orbitals, in second variation, and positive where parallel to the atom's spin.", "As a magnet it has no easy axis, and so no magnetic hardness.", "The elements' parts add up to far more than the first part, as second order isn't enough, so second variation may be far off a self-consistent result.", "The dipolar part is summed over the spin density of the run without spin–orbit coupling. It leaves out each atom's field on itself, taking an atom to be all the points that lie nearest to it. With touching spheres as the atoms, it would be −0.070 meV per magnetic atom, in place of −0.071.", "In its projected form, r²SCAN sees the spin density only along the direction that is being tested, so a tilt of the spins away from that direction has no exchange field.", "By the DFT code's own check, second variation's spin–orbit part may be off even in sign, through terms of higher order in the coupling or too coarse a k-mesh.", "The finest k-mesh has 2,592 points. The directions' energies are summed on it by tetrahedra, which have no smearing but converge more slowly with the k-mesh. The density, the spin and orbital moments and the elements' shares have a Gaussian smearing of 0.1 eV. The PAW data and the cutoff, of 627 eV, are the defaults of the DFT code.", "The remaining notes are on the crystal's structure and ground state.", "The magnetic order is undecided, since the lowest states are too close to rank with confidence."]}, "run_times": {"this_property": ["r²SCAN single point (10 atoms, 324 k-points, spin-polarised): 68 s on 4 vCPUs (Intel Xeon).", "NumPy and SciPy, dipolar sum over the spin density: 10 s on 4 vCPUs (Intel Xeon).", "r²SCAN single point with force-theorem magnetic anisotropy, continued from the converged state, 2 runs (10 atoms, 324 k-points, spin-polarised): 3.7 min and 9.5 min (2,592-point k-mesh for the non-self-consistent bands) on 4 vCPUs (Intel Xeon).", "Together these used 58 vCPU-minutes."]}}